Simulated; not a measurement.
{"formula": "Pd3PtSe4", "space_group": "P4_2/m", "property": "optical response and colour of a metal", "method": {"name": "r²SCAN", "program": "dft", "known_error": "In our tests on 21 metals, its reflectance near 633 nm missed the measured one by 4 percentage points in the median, but by 19 to 28 in copper, TiN and AuAl₂, and in an earlier test by 38 in VN."}, "notes": ["The spectrum is that of independent particles, without local fields or spin–orbit coupling. The free electrons' damping isn't calculated, but taken as 0.1 eV. The transitions between bands are smeared by 0.1 eV, and their lifetimes, which would smooth peaks and dips, are left out.", "A reflectance is a flat surface's at normal incidence, and the colour is that of its mirror reflection in daylight. They and ε are means over polarisations. The film is free-standing and has that mean ε, and the sunlight is AM1.5G. The sphere is far smaller than the wavelength, and a value for a range is a mean over photon energy. The dip is the lowest clear local minimum from 390 to 750 nm, and its place is only rough."], "caution": "Some of these results are doubtful; see the notes after them.", "structure": {"cell": {"a": 6.795, "c": 6.972}, "sites": [["Pd", "2e", 0, 0, 0.25], ["Pd", "4j", 0.4668, 0.2583, 0], ["Pt", "2c", 0, 0.5, 0], ["Se", "8k", 0.1918, 0.3093, 0.2284]], "relaxed_in": "r²SCAN", "starting_structure": "a calculated one, made by putting other elements into a structure from the Materials Project or the Crystallography Open Database and relaxing it with the learned potential PET-OMat"}, "values": {"unscreened_plasma_energy_of_free_electrons_eV": null, "polarisation_of_plasmon_and_onset": "none, as they are those of the mean ε", "lowest_plasmon_eV": null, "interband_onset_eV": 0.42, "reflectance_percent": {"450 nm": 36, "550 nm": 42, "633 nm": 49, "650 nm": 49}, "permittivity_at_633_nm": {"ε1": 4.4, "ε2": 18}, "dip_in_reflectance": {"wavelength_nm": 440, "reflectance_percent": 35}, "interband_ε2": {"0.5 eV": 2.2, "0.75 eV": 7.2, "1 eV": 17, "1.25 eV": 23, "1.5 eV": 24, "2 eV": 17, "3 eV": 9.9, "5 eV": 7.5}, "colour_CIELAB": {"L*": 72, "a*": 3, "b*": 8, "C*": 8}, "sunlight_absorbed_by_an_opaque_piece_percent": 53, "daylight_through_a_10_nm_film_percent": 32, "width_of_hyperbolic_range_eV": 0.0, "absorption_of_a_small_sphere_in_water_um2_per_um3": {"400 to 700 nm": 15, "700 to 1350 nm": 3.6}, "mean_interband_ε2_from_800_to_2500_nm": 15}, "ground_state": {"method": "r²SCAN", "program": "dft", "energy_above_hull_meV_per_atom": 1, "magnetic_order": "none"}, "notes_on_the_results": {"notes": ["In this method it is a semimetal, whose few free carriers depend on how the Fermi level is smeared. Their plasma energy comes out about 0.4 eV, which is too rough to count as a value, and the plasmon gets none either.", "Up to 8 eV, the mean ε₂ of the transitions between bands has local peaks of 24 at 1.4 eV and 15 at 3.5 eV. It first reaches 1 at 0.42 eV.", "The absorption of a small sphere of it in water has no strong, clear peak between 0.5 and 5 eV, but rises to 55 μm² per μm³ by 5 eV. The sphere's plasmon needs ε₁ near −3.5 and a small ε₂.", "From 6.00 eV to 7.22 eV, ε₁ is negative for one polarisation and positive for another, and that is the widest of several such stretches. But to count as hyperbolic it has to be larger in size than ε₂ in both, and no such range is 0.05 eV wide. Within that stretch it comes nearest at 6.38 eV, where ε is −0.52 + 4.8i across c and 0.57 + 5.2i along c.", "The remaining notes are on the crystal's structure and ground state.", "The ground state's bands, in r²SCAN, touch or overlap only slightly, and that functional can close a real gap.", "Spin–orbit coupling takes the ground state's density of states at the Fermi level from 0.04 to 0.11 per eV per atom."]}, "run_times": {"this_property": ["r²SCAN single point with independent-particle optics (16 atoms, 200 k-points, 100-point k-mesh for the optics, 270 bands, k·p interpolation between the k-points): 35 s on 16 vCPUs (AMD EPYC)."]}}